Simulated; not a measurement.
{"formula": "LaAgZn2", "space_group": "Cmcm", "property": "electric field gradients and quadrupole couplings", "method": {"name": "r²SCAN", "program": "dft", "known_error": "In our tests on 74 crystals, 83 quadrupole couplings of various elements lay typically 10% from the measured ones, and within 25% four times in five, though small ones can be far off."}, "notes": ["The gradients are for atoms at rest. Vzz is the tensor's principal value of largest size. A coupling is the size of eQVzz/h, for the isotope's tabulated quadrupole moment Q (Stone, IAEA, INDC(NDS)-0833, 2021)."], "caution": "Some of these results are doubtful; see the notes after them.", "structure": {"cell": {"a": 4.736, "b": 10.301, "c": 6.837}, "sites": [["La", "4c", 0, 0.0972, 0.25], ["Ag", "4c", 0, 0.7982, 0.25], ["Zn", "8f", 0, 0.3811, 0.0655]], "relaxed_in": "r²SCAN", "starting_structure": "a calculated one from the Alexandria database"}, "values": {"sites": {"La": {"Vzz_1e21_V_per_m2": 6.02, "asymmetry": 0.93, "Vzz_axis": "along c", "isotope": "139La", "quadrupole_coupling_size_MHz": 30.0, "highest_NQR_line_MHz": 5.82}, "Ag": {"Vzz_1e21_V_per_m2": 10.9, "asymmetry": 0.37}, "Zn": {"Vzz_1e21_V_per_m2": -2.87, "asymmetry": 0.45, "isotope": "67Zn", "quadrupole_coupling_size_MHz": 8.47, "highest_NQR_line_MHz": 2.45}}}, "ground_state": {"method": "r²SCAN", "program": "dft", "energy_above_hull_meV_per_atom": 18, "magnetic_order": "none"}, "notes_on_the_results": {"notes": ["At Ag and Zn, a coarser mesh of k-points may change the gradient by up to a quarter, or by 0.04 × 10²¹ V/m² where it is small.", "Where the asymmetry is near 1, Vzz's sign and axis say little.", "The remaining notes are on the crystal's structure and ground state.", "Another structure of this formula, one built by analogy with a form of PrAgZn₂, in space group Pnma, lies 8 meV per atom below the crystal."]}, "run_times": {"this_property": ["r²SCAN single point with electric field gradients, 2 runs (8 atoms): 15 s (1,120 k-points) and 26 s (2,304 k-points) on 16 vCPUs (AMD EPYC)."]}}